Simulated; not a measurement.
{"formula": "K3Ca2UTe6", "space_group": "C2/m", "property": "relaxed structure and formation energy", "method": {"name": "r²SCAN+rVV10", "program": "dft", "known_error": "On compounds of Pa to Cm in our tests, with or without rVV10, it missed over 50 measured formation enthalpies by 0.07 to 0.08 eV per atom and 147 volumes by 2.2% on average. Its competing phases and elements may have used any of our builds. Put on one zero, their energies agreed within 0.13 meV per atom in nine of ten, but about one magnetic run in fifty ended in another state."}, "notes": ["A learned potential took the relaxation's first steps, and DFT finished it. No distortion of lower symmetry was looked for, except any that an order of spins or orbitals brings, so the crystal may be unstable against one.", "The values with spin–orbit coupling rest on a further run, with no atom moved and the spins started along c. All the others leave it out. With Pa to Cm we haven't tested the coupling's effect on the formation energy against measurement, and it can differ much between functionals and between programs.", "The hull is built from a list of measured and predicted phases of these elements, in the same method. Most of those were relaxed by a learned potential and then loosely by DFT, which in a few left the potential's cell as it was.", "In our tests the cohesive energies of Th to Cm missed by up to 1 eV per atom.", "A label such as K1 counts that element's sites, in the structure's order.", "The formation energy is relative to bcc K, fcc Ca, α-U and trigonal Te.", "Our list of phases has no other structure of this formula, so none was compared.", "A partly filled 5f shell has several states in r²SCAN, and a calculation can end in one that is up to 0.1 eV per atom above the lowest, with another gap and another ranking of the magnetic orders.", "The moments on uranium are the spins alone, without the orbital moment, which opposes the spin and is usually as large or larger. The real moments on uranium, and their order, may be quite different, or they may vanish.", "Uranium has no stable isotope, so this crystal is radioactive.", "Its gap is called direct or indirect in the zone of the magnetic cell, which is twice as large as the crystal's primitive cell and folds its bands.", "With moments on an open 5f shell, the gap in r²SCAN+rVV10 was typically one to two thirds of HSE06's in our tests, both without spin–orbit coupling, which may narrow them.", "With spin–orbit coupling a gap in r²SCAN+rVV10 is usually too narrow, so it needn't be nearer the real one than the gap without.", "r²SCAN+rVV10 can choose the wrong magnetic order, or give one to a crystal that really has none."], "caution": "Some of these results are doubtful; see the notes after them.", "values": {"formation_energy_eV_per_atom": -1.433, "energy_above_hull_meV_per_atom": 0, "cohesive_energy_eV_per_atom": 3.78, "band_gap_eV": 1.1, "gap_is_direct": false, "least_direct_gap_eV": 1.14, "density_g_per_cm3": 4.65, "volume_Å3_per_atom": 35.75, "magnetic_order": "antiferromagnetic", "kind_of_order_is_decided_in_this_method": true, "net_moment_μB_per_formula_unit": 0.0, "formation_energy_with_spin_orbit_eV_per_atom": -1.44, "band_gap_with_spin_orbit_eV": 1.0, "dimensions_of_bonding": 3, "is_polar": false, "nearest_neighbours_Å": {"U–Te": 3.01, "Ca–Te": 3.18, "K–Te": 3.45}, "neighbours": {"K1": "6 Te (4 at 3.45 and 2 at 3.59 Å) [KTe₆ octahedron, angles 77 to 103°]", "K2": "6 Te (2 at 3.45, 2 at 3.49 and 2 at 3.55 Å) [KTe₆ octahedron, angles 76 to 101°]", "Ca": "6 Te at 3.18 Å [CaTe₆ octahedron, angles 83 to 94°]", "U": "6 Te at 3.01 Å [UTe₆ octahedron]", "Te1": "1 U at 3.01 Å, 2 Ca at 3.18 Å and 3 K (2 at 3.49 and 1 at 3.59 Å)", "Te2": "1 U at 3.01 Å, 2 Ca at 3.18 Å and 3 K (2 at 3.45 and 1 at 3.55 Å)"}, "lowest_mixture_of_other_formulas": [{"formula": "K2UTe3", "space_group": "C2/m", "share_of_atoms": 0.5, "formation_energy_eV_per_atom": -1.228, "structure_is_from": "the Materials Project"}, {"formula": "CaTe", "space_group": "Fm-3m", "share_of_atoms": 0.333, "formation_energy_eV_per_atom": -1.927, "structure_is_from": "the Materials Project"}, {"formula": "K2Te2", "space_group": "Pbam", "share_of_atoms": 0.167, "formation_energy_eV_per_atom": -1.014, "structure_is_by_analogy": true}], "energy_above_that_mixture_meV_per_atom": -7}, "structure": {"cell": {"a": 7.841, "b": 13.574, "c": 8.473, "beta": 107.95}, "sites": [["K", "2a", 0, 0, 0], ["K", "4g", 0, 0.3279, 0], ["Ca", "4h", 0, 0.1659, 0.5], ["U", "2d", 0, 0.5, 0.5], ["Te", "4i", 0.2556, 0, 0.7133], ["Te", "8j", 0.2289, 0.3414, 0.7116]], "relaxed_in": "r²SCAN+rVV10", "before_relaxation": {"source": "a calculated one from the Alexandria database", "space_group": "C2/m", "cell": {"a": 7.913, "b": 13.704, "c": 8.604, "beta": 107.88}, "sites": [["K", "2a", 0, 0, 0], ["K", "4g", 0, 0.3283, 0], ["Ca", "4h", 0, 0.1661, 0.5], ["U", "2d", 0, 0.5, 0.5], ["Te", "4i", 0.2561, 0, 0.7094], ["Te", "8j", 0.2271, 0.3423, 0.7085]]}}, "notes_on_the_results": {"notes": ["Through its 6 Te, Ca shares edges with 3 Ca and 3 U. Through its 6 Te, U shares edges with 6 Ca. That count leaves out K.", "The relaxed crystal is itself among the listed phases, one from Alexandria.", "Its band edges weren't searched for again with spin–orbit coupling, so its gap with that may be too wide."]}, "run_times": {"relaxation_and_ground_state": ["The learned potential PET-OMat, first guess at the structure, which DFT may not use (12 atoms): 7 s on 4 vCPUs (AMD EPYC).", "r²SCAN+rVV10 single point, 2 runs (12 atoms): 12 s (45 k-points, light settings) and 33 s (3×3×3 k-mesh, spin-polarised) on 4 vCPUs.", "r²SCAN+rVV10 single point, 10 runs (spin-polarised): from 13 s (12 atoms, 45 k-points, light settings) to 94 s (24 atoms, 32 k-points, light settings) on 16 vCPUs (Intel Xeon), summing to 5.6 min.", "r²SCAN+rVV10 relaxation, 5 runs (spin-polarised): from 74 s (12 atoms, 45 k-points, 2 steps) to 3.6 min (12 atoms, 100 k-points, 2 steps) on 16 vCPUs, summing to 10 min.", "r²SCAN+rVV10 single point with band energies, 3 runs (24 atoms, spin-polarised): from 30 s (9 k-points, bands at 11 k-points) to 3.5 min (60 k-points, bands at 90 k-points) on 16 vCPUs (Intel Xeon), summing to 6.2 min.", "r²SCAN+rVV10+SOC single point with band energies (24 atoms, 9 k-points, bands at 11 k-points): 88 s on 16 vCPUs (Intel Xeon).", "Together these used 6.3 vCPU-hours."]}}